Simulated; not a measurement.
{"formula": "Fr2PtBi2", "space_group": "Cmcm", "property": "orbital make-up of the electronic states", "method": {"name": "r²SCAN+rVV10, with Löwdin's projections of the states", "program": "our DFT code", "known_error": "In our tests on 61 crystals, our DFT code and VASP agreed within 0.05 eV on a centre and 1 point on a share nine times in ten, but another choice of orbitals often changes a share by 10 to 60% of itself, and typically moves a centre by 0.1 eV, or by 0.3 for an early metal's d and 0.7 for a metal's p."}, "notes": ["Our DFT code projects the states on free atoms' orbitals, made orthogonal by Löwdin's method, and our own script averages over energy, so counts and shares are approximate.", "A shell's centre is the mean energy of the middle 80% of its filled states, over all its element's atoms, and its marks are the means around their 10% and 90% points. Its count includes its share of the bonds, so a formally empty shell has one too.", "Energies are from the valence-band top, and states are counted down to −12 eV, or −17 for Bi 6s and Bi 6p. A shell may have gaps between its marks, so its centre is a mean and needn't be a level. Weight in a distant band can pull a mark far out, and the centre too.", "The shares of the highest filled and the lowest empty state are means over any states that are degenerate with them. Those within 0.3 eV can differ, since a flatter band nearby can outweigh that state.", "The rest of the states lies in shells that aren't named, such as most elements' outer s, or in no orbital, as between the atoms. Most metals' empty p shells aren't projected on, so their neighbours' counts and shares take in part of that weight.", "These states are calculated without spin–orbit coupling, which would split Bi 6p and Pt 5d.", "The remaining notes are on the crystal's structure and ground state.", "Nearly all the compounds of Fr from which the hull is built are copies of like elements' compounds, so a missing competing phase is likelier than usual.", "Without spin–orbit coupling, the gap in r²SCAN+rVV10 of a compound of Pb, Bi or Po can be far wider than the real one, as it is in PbTe and Bi₂Te₃."], "structure": {"cell": {"a": 7.69, "b": 15.227, "c": 7.11}, "sites": [["Fr", "4c", 0, 0.1935, 0.25], ["Fr", "4c", 0, 0.6094, 0.25], ["Pt", "4a", 0, 0, 0], ["Bi", "8g", 0.1933, 0.903, 0.25]], "relaxed_in": "r²SCAN+rVV10", "starting_structure": "a guess, made by putting other elements into another crystal's structure, with its cell estimated from like compounds, by learned potentials and a fit to DFT's volumes"}, "values": {"filled_shells": {"Pt 5d": {"electrons_per_atom": 9.2, "centre_eV": -1.96, "lower_mark_eV": -3.4, "upper_mark_eV": -0.5}, "Bi 6s": {"electrons_per_atom": 1.8, "centre_eV": -10.35, "lower_mark_eV": -11.7, "upper_mark_eV": -6.9}, "Bi 6p": {"electrons_per_atom": 3.7, "centre_eV": -1.75, "lower_mark_eV": -4.7, "upper_mark_eV": -0.2}}, "shares_within_0.3_eV_of_the_valence_band_top_percent": {"Bi 6p": 57, "Pt 5d": 33, "the rest": 9}, "shares_within_0.3_eV_of_the_conduction_band_bottom_percent": {"Bi 6p": 61, "Bi 6s": 8, "Pt 5d": 3, "the rest": 27}, "shares_of_the_highest_filled_state_percent": {"Bi 6p": 64, "Pt 5d": 30, "the rest": 6}, "shares_of_the_lowest_empty_state_percent": {"Bi 6p": 55, "Bi 6s": 11, "Pt 5d": 3, "the rest": 32}}, "ground_state": {"method": "r²SCAN+rVV10", "program": "our DFT code", "energy_above_hull_meV_per_atom": 0, "magnetic_order": "none"}, "run_times": {"this_property": ["Our DFT code, r²SCAN+rVV10 single point with density of states (10 atoms, 100 k-points, 8×8×8 k-mesh for the density of states): 57 s on 16 vCPUs (Intel Xeon)."]}}